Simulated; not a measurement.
{"material": "amorphous Al₀.₈Zr₀.₂O₁.₆ on Ge₇Sn", "family": "amorphous insulators on silicon, germanium and other cubic channels", "design": {"channel": "Ge7Sn", "host": "Al", "guest": "Zr", "share": 0.2, "nitrogen": 0}, "what": "one periodic stack of amorphous Al₀.₈Zr₀.₂O₁.₆ and Ge₇Sn(001), with two interfaces", "formula": "Al48Sn12Zr12Ge76O112", "method": "A stack is periodic, with two abrupt interfaces on Ge₇Sn(001), and has no native oxide, interlayer, hydrogen or fixed charge. The insulator has just enough extra anions to take the electrons of the faces' cut bonds. The channel is an unstrained, ordered cell of eight atoms, and not a random alloy. The insulator was melted and quenched between the faces by the learned potential PET-MAD, with every mass set to 25 u, under restraints that keep the channel whole, its back bonds free of anions, the anions apart and the film unpolarised. Then r²SCAN relaxed it for up to about eight steps at one k-point, with the channel's inner planes held, and lined up the two sides by the potentials at their atoms. The insulator's edges are medians over 6 cells of the glass alone, which PET-MAD quenched and r²SCAN relaxed. They are from PBE0 with 1/ε∞ of exact exchange, in one snapshot of PET-MAD's zero-point and 300 K vibrations. The channel's edges are HSE06's at r²SCAN's lattice, with the valence edge raised as spin–orbit coupling raises r²SCAN's. The code is our DFT code, but for the channel's lattice and spin–orbit shift and the glass's ε∞, which are VASP's.", "check_against_measurements": {"summary": "This method failed its check, against internal photoemission from one group on 12 channels and photoemission from seven groups on silicon. Between channels, a change in the insulator's conduction edge over the channel's valence edge was 0.68 eV off (root mean square), where 0.5 was allowed and predicting no change gives 0.70. A change of insulator was 0.69 eV off for electrons, against 0.64, and 0.87 for holes, against 0.92. Without silica, both were about twice as far off as predicting no change. Against internal photoemission, the conduction edges of insulators other than silica lay 0.5 eV too low on silicon, on average, and 0.5 eV too high on germanium. Barriers for holes were 0.7 eV too high on average, and Al₂O₃'s and HfO₂'s on silicon 0.9 to 2.3 eV too high. Nine of the alloy channels weren't compared, SiGe among them. The channel's gap, which the barrier for electrons subtracts, is unchecked, as are the density, the permittivity and the bonds.", "properties": {}}, "caveats": ["The potential feels no long-range field, and it sets where the ions near the interface end up, and so the interface's dipole. Melting eight pairs again in r²SCAN moved their mean barriers by up to 0.7 eV, and the standard errors leave that out.", "A stack has a gap if r²SCAN gives it over 0.3 eV at its one k-point. The others are averaged in, and the mean is unsound if they are the majority.", "By our own rule, a cell is partly crystallised if its cations' strongest Bragg peak is over half a perfect crystal's. Glassy ones have 0.15 to 0.4 of it, and some lie between.", "The hybrid's gaps of these glasses can miss those of real films by about 2 eV either way. Silica's is 9.9 eV against a measured 8.9 (Afanas'ev and Stesmans, 2000)."], "caution": "Some of these results are doubtful; see the notes after them.", "against_photoemission": "This very pair wasn't compared. In the check's Al₂O₃ on Ge₇Sn, the insulator's conduction edge over the channel's valence edge is within 0.1 eV of one group's measured value, and the barrier for holes is 0.97 eV above what follows from that group's gap of the insulator. This design may miss by another amount.", "this_stack": {"electron_barrier_ev": 3.687, "hole_barrier_ev": 3.213, "r2scan_gap_at_one_k_point_ev": 0.443}, "mean_of_all_stacks": {"electron_barrier_ev": 3.314, "hole_barrier_ev": 3.587, "percent_with_a_gap": 80.0}, "partly_crystallised": false, "strongest_bragg_peak_of_the_cations": 0.233, "mean_atom_of_the_channel_faces": {"bonds_to_insulator_anions": 1.938, "bonds_to_insulator_cations": 0.062, "bonds_along_the_face": 0.0, "share_with_under_four_bonds": 0.062}, "largest_force_left_ev_angstrom": 0.055, "quench_ps": 13.8, "structure_from_learned_potential": {"lattice_angstrom": [[11.592, 0.0, 0.0], [0.0, 11.592, 0.0], [0.0, 0.0, 32.731]], "sites_fractional": [["Ge", 0.0021, 0.9911, 0.4535], ["Ge", 0.2765, 0.2923, 0.4422], ["Ge", 0.9948, 0.4639, 0.4422], ["Ge", 0.2645, 0.7841, 0.4457], ["Ge", 0.4915, 0.9888, 0.443], ["Ge", 0.773, 0.2726, 0.4523], ["Ge", 0.577, 0.546, 0.4469], ["Ge", 0.7762, 0.7714, 0.4414], ["Ge", 0.1281, 0.37, 0.3962], ["Sn", 0.3758, 0.1317, 0.3987], ["Ge", 0.1248, 0.8836, 0.4007], ["Sn", 0.3844, 0.6189, 0.4083], ["Ge", 0.6445, 0.382, 0.4019], ["Sn", 0.8729, 0.1208, 0.4049], ["Ge", 0.6268, 0.8743, 0.4002], ["Sn", 0.8918, 0.6234, 0.3986], ["Ge", 0.0019, 0.2467, 0.355], ["Ge", 0.2464, 0.0009, 0.3542], ["Ge", 0.0119, 0.7594, 0.354], ["Ge", 0.2509, 0.5008, 0.3559], ["Ge", 0.5119, 0.2618, 0.3561], ["Ge", 0.7464, 0.9969, 0.3555], ["Ge", 0.5006, 0.7505, 0.3562], ["Ge", 0.7536, 0.5004, 0.3536], ["Ge", 0.125, 0.125, 0.3114], ["Ge", 0.375, 0.375, 0.3114], ["Ge", 0.125, 0.625, 0.3114], ["Ge", 0.375, 0.875, 0.3114], ["Ge", 0.625, 0.125, 0.3114], ["Ge", 0.875, 0.375, 0.3114], ["Ge", 0.625, 0.625, 0.3114], ["Ge", 0.875, 0.875, 0.3114], ["Ge", 0.0041, 0.9959, 0.2685], ["Ge", 0.2459, 0.2541, 0.2685], ["Ge", 0.0041, 0.4959, 0.2685], ["Ge", 0.2459, 0.7541, 0.2685], ["Ge", 0.5041, 0.9959, 0.2685], ["Ge", 0.7459, 0.2541, 0.2685], ["Ge", 0.5041, 0.4959, 0.2685], ["Ge", 0.7459, 0.7541, 0.2685], ["Ge", 0.125, 0.375, 0.2228], ["Sn", 0.375, 0.125, 0.2228], ["Ge", 0.125, 0.875, 0.2228], ["Sn", 0.375, 0.625, 0.2228], ["Ge", 0.625, 0.375, 0.2228], ["Sn", 0.875, 0.125, 0.2228], ["Ge", 0.625, 0.875, 0.2228], ["Sn", 0.875, 0.625, 0.2228], ["Ge", 0.0041, 0.2541, 0.1771], ["Ge", 0.2459, 0.9959, 0.1771], ["Ge", 0.0041, 0.7541, 0.1771], ["Ge", 0.2459, 0.4959, 0.1771], ["Ge", 0.5041, 0.2541, 0.1771], ["Ge", 0.7459, 0.9959, 0.1771], ["Ge", 0.5041, 0.7541, 0.1771], ["Ge", 0.7459, 0.4959, 0.1771], ["Ge", 0.125, 0.125, 0.1343], ["Ge", 0.375, 0.375, 0.1343], ["Ge", 0.125, 0.625, 0.1343], ["Ge", 0.375, 0.875, 0.1343], ["Ge", 0.625, 0.125, 0.1343], ["Ge", 0.875, 0.375, 0.1343], ["Ge", 0.625, 0.625, 0.1343], ["Ge", 0.875, 0.875, 0.1343], ["Ge", 0.9947, 0.0006, 0.0902], ["Ge", 0.2466, 0.2561, 0.0893], ["Ge", 0.9955, 0.4968, 0.0901], ["Ge", 0.2428, 0.7611, 0.0907], ["Ge", 0.5044, 0.9934, 0.09], ["Ge", 0.7425, 0.258, 0.0907], ["Ge", 0.4925, 0.5058, 0.094], ["Ge", 0.7538, 0.7436, 0.0914], ["Ge", 0.1022, 0.3633, 0.0452], ["Sn", 0.3875, 0.135, 0.0428], ["Ge", 0.1252, 0.8878, 0.0455], ["Sn", 0.3599, 0.6208, 0.0453], ["Ge", 0.6124, 0.3869, 0.0512], ["Sn", 0.8435, 0.1084, 0.0422], ["Ge", 0.6245, 0.8551, 0.049], ["Sn", 0.8701, 0.619, 0.0386], ["Ge", 0.0013, 0.2093, 0.9984], ["Ge", 0.2292, 0.0309, 0.9999], ["Ge", 0.0155, 0.7563, 0.0003], ["Ge", 0.1895, 0.5229, 0.0062], ["Ge", 0.5302, 0.2633, 0.9987], ["Ge", 0.702, 0.9796, 0.9944], ["Ge", 0.5218, 0.7193, 0.0037], ["Ge", 0.7072, 0.5019, 0.9973], ["O", 0.0837, 0.945, 0.6711], ["Al", 0.6239, 0.9174, 0.7283], ["O", 0.2719, 0.3759, 0.8041], ["O", 0.5572, 0.3959, 0.5601], ["O", 0.1101, 0.7751, 0.6112], ["O", 0.4515, 0.037, 0.6123], ["O", 0.8159, 0.2655, 0.7133], ["O", 0.2404, 0.431, 0.6152], ["Zr", 0.8192, 0.2309, 0.6529], ["O", 0.1434, 0.5465, 0.7517], ["O", 0.1358, 0.612, 0.5536], ["O", 0.2753, 0.774, 0.7506], ["O", 0.8011, 0.5649, 0.8915], ["Al", 0.1805, 0.8745, 0.7189], ["Al", 0.3232, 0.8972, 0.5181], ["O", 0.7886, 0.3257, 0.791], ["Al", 0.7556, 0.2578, 0.9441], ["O", 0.9252, 0.1099, 0.7698], ["Al", 0.9467, 0.484, 0.6782], ["Al", 0.4743, 0.0731, 0.5334], ["Al", 0.4566, 0.9458, 0.9523], ["O", 0.2785, 0.3129, 0.7245], ["O", 0.7704, 0.9662, 0.8676], ["Al", 0.6067, 0.0211, 0.629], ["O", 0.1431, 0.2091, 0.5656], ["Al", 0.7144, 0.4423, 0.8959], ["Al", 0.0267, 0.5189, 0.5332], ["Al", 0.3734, 0.1489, 0.6379], ["O", 0.2859, 0.0292, 0.8728], ["Al", 0.1809, 0.7465, 0.8696], ["Al", 0.5375, 0.2684, 0.8296], ["O", 0.7525, 0.9441, 0.9439], ["O", 0.2187, 0.7932, 0.4969], ["O", 0.2797, 0.8293, 0.5666], ["O", 0.6197, 0.1206, 0.567], ["O", 0.3883, 0.3955, 0.4524], ["O", 0.7291, 0.0979, 0.6429], ["Zr", 0.7826, 0.6622, 0.7078], ["Al", 0.238, 0.6431, 0.7256], ["Zr", 0.983, 0.2424, 0.8882], ["Al", 0.7303, 0.6941, 0.8737], ["Al", 0.1609, 0.4879, 0.9097], ["O", 0.6982, 0.6507, 0.4717], ["Zr", 0.1065, 0.3027, 0.6119], ["O", 0.1456, 0.2331, 0.869], ["O", 0.0775, 0.5048, 0.4838], ["O", 0.0091, 0.062, 0.8962], ["Al", 0.5573, 0.2569, 0.5807], ["O", 0.2855, 0.4152, 0.8897], ["O", 0.9722, 0.8321, 0.956], ["O", 0.5188, 0.3352, 0.7809], ["Al", 0.6656, 0.0168, 0.9031], ["O", 0.5403, 0.0674, 0.4841], ["Al", 0.9612, 0.5679, 0.8813], ["O", 0.5865, 0.3593, 0.6994], ["O", 0.6814, 0.78, 0.7417], ["O", 0.1051, 0.6366, 0.9845], ["O", 0.6597, 0.5665, 0.7521], ["Al", 0.1345, 0.7717, 0.5558], ["Al", 0.1885, 0.1452, 0.5195], ["Zr", 0.7894, 0.0414, 0.8081], ["O", 0.8174, 0.3316, 0.8903], ["O", 0.2295, 0.4605, 0.9582], ["O", 0.2206, 0.1665, 0.6434], ["O", 0.2795, 0.984, 0.7171], ["O", 0.3973, 0.216, 0.8453], ["O", 0.6977, 0.6675, 0.6573], ["O", 0.0951, 0.8749, 0.8764], ["O", 0.6922, 0.5644, 0.5719], ["O", 0.3752, 0.5154, 0.551], ["O", 0.476, 0.8968, 0.7387], ["O", 0.0333, 0.3296, 0.7626], ["O", 0.1087, 0.6286, 0.8972], ["O", 0.07, 0.9208, 0.7526], ["Al", 0.1412, 0.391, 0.7326], ["Al", 0.8734, 0.874, 0.5287], ["O", 0.4443, 0.2242, 0.5417], ["O", 0.3555, 0.855, 0.6526], ["Al", 0.1009, 0.0953, 0.6693], ["O", 0.4878, 0.7209, 0.7973], ["O", 0.3888, 0.9392, 0.8152], ["O", 0.5749, 0.9586, 0.6783], ["O", 0.4566, 0.3309, 0.958], ["Zr", 0.923, 0.9064, 0.9042], ["O", 0.8825, 0.4064, 0.6366], ["O", 0.3472, 0.1556, 0.7719], ["Zr", 0.4429, 0.8452, 0.595], ["O", 0.8841, 0.1821, 0.8428], ["O", 0.6262, 0.6249, 0.9818], ["Al", 0.9029, 0.2628, 0.7593], ["Al", 0.2349, 0.7643, 0.6413], ["O", 0.4712, 0.7925, 0.9583], ["Al", 0.9388, 0.8497, 0.7526], ["O", 0.0873, 0.0701, 0.4872], ["Al", 0.0725, 0.6185, 0.7924], ["O", 0.9602, 0.5887, 0.8288], ["O", 0.8329, 0.2447, 0.5738], ["O", 0.2996, 0.6405, 0.6199], ["O", 0.162, 0.7408, 0.6892], ["Al", 0.7599, 0.1393, 0.5422], ["O", 0.877, 0.8286, 0.705], ["O", 0.0126, 0.8326, 0.537], ["O", 0.1275, 0.1366, 0.7215], ["O", 0.6176, 0.8878, 0.6036], ["O", 0.6275, 0.3738, 0.8581], ["Zr", 0.4259, 0.3812, 0.515], ["O", 0.1575, 0.0642, 0.8121], ["O", 0.2475, 0.2722, 0.495], ["O", 0.4666, 0.9169, 0.5394], ["Al", 0.7574, 0.2733, 0.8426], ["Al", 0.528, 0.5382, 0.58], ["O", 0.9388, 0.6346, 0.669], ["O", 0.6533, 0.1646, 0.8286], ["O", 0.1186, 0.1242, 0.9788], ["O", 0.8769, 0.8823, 0.8008], ["Zr", 0.8229, 0.4107, 0.5796], ["O", 0.4284, 0.5692, 0.9288], ["O", 0.0136, 0.4136, 0.5723], ["O", 0.512, 0.9622, 0.9006], ["O", 0.0783, 0.4123, 0.6827], ["Al", 0.5544, 0.3679, 0.6494], ["O", 0.1686, 0.6981, 0.8206], ["Al", 0.136, 0.0259, 0.8661], ["O", 0.5591, 0.4908, 0.4955], ["Zr", 0.7065, 0.7426, 0.6022], ["O", 0.3819, 0.8854, 0.4625], ["Al", 0.4598, 0.7029, 0.9112], ["O", 0.3383, 0.7798, 0.8851], ["O", 0.9165, 0.2415, 0.9524], ["O", 0.677, 0.328, 0.6197], ["O", 0.9566, 0.7037, 0.7679], ["O", 0.3111, 0.9743, 0.9595], ["O", 0.7082, 0.4166, 0.9498], ["O", 0.4082, 0.1192, 0.6884], ["O", 0.4649, 0.2636, 0.625], ["Zr", 0.979, 0.8024, 0.6522], ["Al", 0.3899, 0.9194, 0.8688], ["Al", 0.2871, 0.1459, 0.7219], ["O", 0.7325, 0.6912, 0.8197], ["Al", 0.3671, 0.3134, 0.7697], ["O", 0.6949, 0.0102, 0.7614], ["O", 0.8322, 0.4904, 0.7151], ["O", 0.4836, 0.4933, 0.6318], ["Al", 0.6228, 0.6895, 0.7811], ["Al", 0.7499, 0.6201, 0.5238], ["O", 0.8741, 0.5354, 0.5312], ["Zr", 0.6859, 0.3985, 0.744], ["Al", 0.3396, 0.5154, 0.6497], ["O", 0.7265, 0.2342, 0.5004], ["Al", 0.8817, 0.7289, 0.8169], ["O", 0.6789, 0.224, 0.9905], ["O", 0.8781, 0.7565, 0.8741], ["Al", 0.3201, 0.0827, 0.8183], ["O", 0.8295, 0.0133, 0.5344], ["O", 0.6863, 0.16, 0.9129], ["O", 0.5962, 0.7155, 0.8911], ["O", 0.5224, 0.6927, 0.5855], ["Al", 0.4188, 0.9589, 0.6929], ["O", 0.8745, 0.8653, 0.4703], ["O", 0.5568, 0.0197, 0.9817], ["O", 0.3265, 0.553, 0.6991], ["O", 0.8549, 0.8243, 0.6141], ["Al", 0.2695, 0.31, 0.8509], ["Al", 0.252, 0.5494, 0.5795], ["O", 0.887, 0.3722, 0.4633], ["Al", 0.3737, 0.4356, 0.9347], ["O", 0.306, 0.0486, 0.5227], ["Al", 0.4001, 0.8259, 0.7772], ["Al", 0.0726, 0.0711, 0.7668], ["O", 0.7713, 0.7615, 0.5401], ["O", 0.0242, 0.4304, 0.8975], ["O", 0.9941, 0.1848, 0.6456]]}, "structure_after_r2scan": {"lattice_angstrom": [[11.592, 0.0, 0.0], [0.0, 11.592, 0.0], [0.0, 0.0, 32.731]], "sites_fractional": [["Ge", 0.0215, 0.008, 0.4496], ["Ge", 0.2767, 0.2969, 0.44], ["Ge", 0.9958, 0.4657, 0.4406], ["Ge", 0.2679, 0.781, 0.4452], ["Ge", 0.493, 0.9817, 0.44], ["Ge", 0.7714, 0.2754, 0.4504], ["Ge", 0.5712, 0.539, 0.4458], ["Ge", 0.7633, 0.7593, 0.4388], ["Ge", 0.1262, 0.3701, 0.3949], ["Sn", 0.3772, 0.1316, 0.3998], ["Ge", 0.1333, 0.8827, 0.3997], ["Sn", 0.3837, 0.6165, 0.4079], ["Ge", 0.6442, 0.3831, 0.4009], ["Sn", 0.8678, 0.1184, 0.4054], ["Ge", 0.6229, 0.8672, 0.3976], ["Sn", 0.8916, 0.6235, 0.3979], ["Ge", 0.9996, 0.2438, 0.3546], ["Ge", 0.2497, 0.0041, 0.3531], ["Ge", 0.0122, 0.7605, 0.3536], ["Ge", 0.2501, 0.4996, 0.3549], ["Ge", 0.5111, 0.2618, 0.3555], ["Ge", 0.7452, 0.9936, 0.3547], ["Ge", 0.4967, 0.7476, 0.3544], ["Ge", 0.7546, 0.5002, 0.3527], ["Ge", 0.125, 0.125, 0.3114], ["Ge", 0.375, 0.375, 0.3114], ["Ge", 0.125, 0.625, 0.3114], ["Ge", 0.375, 0.875, 0.3114], ["Ge", 0.625, 0.125, 0.3114], ["Ge", 0.875, 0.375, 0.3114], ["Ge", 0.625, 0.625, 0.3114], ["Ge", 0.875, 0.875, 0.3114], ["Ge", 0.0041, 0.9959, 0.2685], ["Ge", 0.2459, 0.2541, 0.2685], ["Ge", 0.0041, 0.4959, 0.2685], ["Ge", 0.2459, 0.7541, 0.2685], ["Ge", 0.5041, 0.9959, 0.2685], ["Ge", 0.7459, 0.2541, 0.2685], ["Ge", 0.5041, 0.4959, 0.2685], ["Ge", 0.7459, 0.7541, 0.2685], ["Ge", 0.125, 0.375, 0.2228], ["Sn", 0.375, 0.125, 0.2228], ["Ge", 0.125, 0.875, 0.2228], ["Sn", 0.375, 0.625, 0.2228], ["Ge", 0.625, 0.375, 0.2228], ["Sn", 0.875, 0.125, 0.2228], ["Ge", 0.625, 0.875, 0.2228], ["Sn", 0.875, 0.625, 0.2228], ["Ge", 0.0041, 0.2541, 0.1771], ["Ge", 0.2459, 0.9959, 0.1771], ["Ge", 0.0041, 0.7541, 0.1771], ["Ge", 0.2459, 0.4959, 0.1771], ["Ge", 0.5041, 0.2541, 0.1771], ["Ge", 0.7459, 0.9959, 0.1771], ["Ge", 0.5041, 0.7541, 0.1771], ["Ge", 0.7459, 0.4959, 0.1771], ["Ge", 0.125, 0.125, 0.1343], ["Ge", 0.375, 0.375, 0.1343], ["Ge", 0.125, 0.625, 0.1343], ["Ge", 0.375, 0.875, 0.1343], ["Ge", 0.625, 0.125, 0.1343], ["Ge", 0.875, 0.375, 0.1343], ["Ge", 0.625, 0.625, 0.1343], ["Ge", 0.875, 0.875, 0.1343], ["Ge", 0.9962, 0.9988, 0.0905], ["Ge", 0.2473, 0.2555, 0.0898], ["Ge", 0.9958, 0.4957, 0.0904], ["Ge", 0.2442, 0.7598, 0.0908], ["Ge", 0.503, 0.994, 0.0903], ["Ge", 0.7443, 0.2561, 0.091], ["Ge", 0.4953, 0.5035, 0.094], ["Ge", 0.7521, 0.7442, 0.0913], ["Ge", 0.1027, 0.3614, 0.0458], ["Sn", 0.3851, 0.1336, 0.0426], ["Ge", 0.1245, 0.8849, 0.0458], ["Sn", 0.3618, 0.6188, 0.045], ["Ge", 0.614, 0.3831, 0.0516], ["Sn", 0.8453, 0.106, 0.0425], ["Ge", 0.6223, 0.8557, 0.049], ["Sn", 0.8693, 0.6173, 0.0388], ["Ge", 0.0016, 0.2066, 0.9987], ["Ge", 0.2279, 0.0271, 0.0005], ["Ge", 0.0161, 0.7517, 0.0012], ["Ge", 0.191, 0.5196, 0.0075], ["Ge", 0.5301, 0.2602, 0.9998], ["Ge", 0.6997, 0.9806, 0.995], ["Ge", 0.5233, 0.7168, 0.0039], ["Ge", 0.7067, 0.4983, 0.9979], ["O", 0.0788, 0.9416, 0.6708], ["Al", 0.6169, 0.9086, 0.731], ["O", 0.2717, 0.3736, 0.8054], ["O", 0.5443, 0.3947, 0.5598], ["O", 0.1051, 0.7782, 0.6093], ["O", 0.4553, 0.0331, 0.6149], ["O", 0.8143, 0.2586, 0.7116], ["O", 0.2381, 0.4325, 0.6138], ["Zr", 0.8166, 0.2268, 0.6509], ["O", 0.1383, 0.5414, 0.7502], ["O", 0.13, 0.6139, 0.5526], ["O", 0.2686, 0.7685, 0.7498], ["O", 0.7985, 0.5572, 0.8915], ["Al", 0.1748, 0.8709, 0.7177], ["Al", 0.3242, 0.8995, 0.5169], ["O", 0.785, 0.317, 0.7898], ["Al", 0.7549, 0.2511, 0.9445], ["O", 0.9211, 0.1037, 0.7697], ["Al", 0.9413, 0.4783, 0.6771], ["Al", 0.4856, 0.0736, 0.5288], ["Al", 0.4539, 0.9415, 0.9523], ["O", 0.2727, 0.3086, 0.7248], ["O", 0.7662, 0.9594, 0.8682], ["Al", 0.6043, 0.0107, 0.6334], ["O", 0.1517, 0.2122, 0.5648], ["Al", 0.7119, 0.4345, 0.8964], ["Al", 0.0222, 0.5176, 0.5327], ["Al", 0.3734, 0.1453, 0.639], ["O", 0.2799, 0.0218, 0.873], ["Al", 0.178, 0.7358, 0.87], ["Al", 0.534, 0.2614, 0.8294], ["O", 0.7514, 0.94, 0.9449], ["O", 0.2188, 0.7954, 0.496], ["O", 0.2765, 0.8341, 0.5655], ["O", 0.6175, 0.1213, 0.5611], ["O", 0.3861, 0.4029, 0.4493], ["O", 0.7237, 0.0945, 0.6418], ["Zr", 0.7763, 0.6553, 0.707], ["Al", 0.2318, 0.639, 0.724], ["Zr", 0.9813, 0.2344, 0.888], ["Al", 0.7262, 0.6857, 0.8736], ["Al", 0.1581, 0.4795, 0.9109], ["O", 0.6897, 0.6412, 0.4702], ["Zr", 0.1075, 0.3019, 0.6114], ["O", 0.1418, 0.2311, 0.8684], ["O", 0.0754, 0.5026, 0.4836], ["O", 0.0062, 0.0526, 0.8954], ["Al", 0.5526, 0.2532, 0.5783], ["O", 0.2838, 0.4083, 0.8911], ["O", 0.9712, 0.8243, 0.9564], ["O", 0.5141, 0.326, 0.7803], ["Al", 0.6625, 0.011, 0.9038], ["O", 0.5493, 0.0608, 0.48], ["Al", 0.9586, 0.5581, 0.8819], ["O", 0.586, 0.3546, 0.6966], ["O", 0.6761, 0.7713, 0.7422], ["O", 0.1096, 0.6347, 0.9858], ["O", 0.6541, 0.5576, 0.7516], ["Al", 0.1297, 0.7751, 0.5535], ["Al", 0.1988, 0.1546, 0.5181], ["Zr", 0.7861, 0.0345, 0.8089], ["O", 0.8147, 0.3243, 0.8904], ["O", 0.2268, 0.4533, 0.9596], ["O", 0.2195, 0.1627, 0.6441], ["O", 0.2742, 0.98, 0.7166], ["O", 0.3936, 0.2086, 0.8455], ["O", 0.6932, 0.6599, 0.6562], ["O", 0.0905, 0.8631, 0.8759], ["O", 0.6864, 0.5589, 0.5704], ["O", 0.3703, 0.5202, 0.5488], ["O", 0.4685, 0.8903, 0.7402], ["O", 0.0277, 0.3265, 0.7607], ["O", 0.106, 0.6196, 0.8979], ["O", 0.0649, 0.9146, 0.752], ["Al", 0.1355, 0.3867, 0.7307], ["Al", 0.866, 0.869, 0.5233], ["O", 0.4425, 0.2212, 0.538], ["O", 0.3518, 0.8538, 0.6518], ["Al", 0.0972, 0.0921, 0.6687], ["O", 0.4831, 0.7125, 0.7973], ["O", 0.3819, 0.9313, 0.8156], ["O", 0.5722, 0.9508, 0.6813], ["O", 0.4568, 0.3268, 0.9589], ["Zr", 0.9175, 0.8986, 0.9051], ["O", 0.8736, 0.4034, 0.6357], ["O", 0.338, 0.1507, 0.7723], ["Zr", 0.441, 0.8467, 0.5941], ["O", 0.8807, 0.175, 0.8428], ["O", 0.6267, 0.6214, 0.9822], ["Al", 0.8993, 0.2557, 0.758], ["Al", 0.2302, 0.7658, 0.6394], ["O", 0.471, 0.7885, 0.9584], ["Al", 0.9347, 0.8421, 0.753], ["O", 0.0949, 0.0973, 0.4823], ["Al", 0.0714, 0.6109, 0.7926], ["O", 0.9594, 0.5819, 0.8296], ["O", 0.8333, 0.2386, 0.5733], ["O", 0.2957, 0.6417, 0.6183], ["O", 0.1577, 0.7378, 0.6873], ["Al", 0.7605, 0.1376, 0.5396], ["O", 0.8735, 0.8203, 0.7054], ["O", 0.0078, 0.833, 0.5326], ["O", 0.1217, 0.1315, 0.7213], ["O", 0.6158, 0.8831, 0.605], ["O", 0.6249, 0.3673, 0.8581], ["Zr", 0.4198, 0.3813, 0.5135], ["O", 0.1512, 0.0551, 0.8122], ["O", 0.2532, 0.2829, 0.4939], ["O", 0.4668, 0.9206, 0.539], ["Al", 0.7548, 0.2675, 0.8422], ["Al", 0.5216, 0.5382, 0.5784], ["O", 0.9359, 0.6287, 0.6683], ["O", 0.6502, 0.1588, 0.8289], ["O", 0.1181, 0.1215, 0.9792], ["O", 0.8728, 0.8747, 0.8012], ["Zr", 0.8193, 0.4052, 0.578], ["O", 0.4229, 0.5654, 0.9311], ["O", 0.0112, 0.4123, 0.5722], ["O", 0.5079, 0.9567, 0.9004], ["O", 0.0738, 0.4066, 0.6804], ["Al", 0.5514, 0.3656, 0.6468], ["O", 0.1707, 0.6863, 0.8211], ["Al", 0.1307, 0.0115, 0.8655], ["O", 0.558, 0.4806, 0.4941], ["Zr", 0.7037, 0.7368, 0.6012], ["O", 0.3865, 0.8795, 0.4618], ["Al", 0.4566, 0.6967, 0.9119], ["O", 0.3348, 0.7732, 0.8859], ["O", 0.9157, 0.2347, 0.9526], ["O", 0.6721, 0.3226, 0.6165], ["O", 0.9562, 0.6976, 0.7688], ["O", 0.3087, 0.9689, 0.9601], ["O", 0.7085, 0.4108, 0.9507], ["O", 0.4063, 0.1154, 0.6896], ["O", 0.4603, 0.2604, 0.6232], ["Zr", 0.9752, 0.797, 0.6521], ["Al", 0.3848, 0.9128, 0.8691], ["Al", 0.2812, 0.1418, 0.7217], ["O", 0.7293, 0.6815, 0.8196], ["Al", 0.3612, 0.3083, 0.7701], ["O", 0.689, 0.0023, 0.7631], ["O", 0.8279, 0.4848, 0.7143], ["O", 0.4803, 0.493, 0.6305], ["Al", 0.6181, 0.679, 0.7813], ["Al", 0.7443, 0.6143, 0.5224], ["O", 0.8693, 0.5299, 0.5297], ["Zr", 0.6816, 0.3902, 0.7427], ["Al", 0.3371, 0.5168, 0.648], ["O", 0.7313, 0.2404, 0.4996], ["Al", 0.8789, 0.7207, 0.8174], ["O", 0.6767, 0.2159, 0.9904], ["O", 0.8719, 0.7506, 0.8744], ["Al", 0.3135, 0.0761, 0.8185], ["O", 0.8276, 0.0106, 0.5301], ["O", 0.6855, 0.1535, 0.9134], ["O", 0.5924, 0.7072, 0.8913], ["O", 0.5188, 0.6929, 0.5836], ["Al", 0.4143, 0.9542, 0.694], ["O", 0.8503, 0.8502, 0.468], ["O", 0.5546, 0.0159, 0.9809], ["O", 0.3216, 0.5506, 0.6976], ["O", 0.8507, 0.8182, 0.6145], ["Al", 0.2682, 0.3054, 0.8516], ["Al", 0.2473, 0.5514, 0.5778], ["O", 0.8879, 0.3719, 0.4595], ["Al", 0.371, 0.4303, 0.936], ["O", 0.3075, 0.05, 0.5175], ["Al", 0.3926, 0.8163, 0.7779], ["Al", 0.0679, 0.0637, 0.7664], ["O", 0.7676, 0.755, 0.5396], ["O", 0.0209, 0.4226, 0.8991], ["O", 0.9926, 0.1829, 0.6441]]}, "definitions": "The barrier for holes is the channel's valence edge less the insulator's, and that for electrons is the insulator's conduction edge less the channel's. By our own rule, the glass's valence edge passes over one filled level for every 20 anions, which in oxides usually puts it 0.2 to 0.7 eV under the highest, and with nitrogen can put it further. Its conduction edge passes over up to as many empty levels that are spread over fewer than ten atoms.", "notes_on_the_results": {"caveats": ["The channel has next to no gap in this calculation, and any that the real one has would lower the barrier for electrons."]}, "run_times": ["r²SCAN and HSE06 on the channel's crystal in our DFT code (8 atoms): 55 s on 16 vCPUs (Intel Xeon).", "melt, quench and vibrations of the glass with PET-MAD, 6 runs (117 atoms): 1,742 to 2,036 s each on 4 vCPUs (AMD EPYC).", "r²SCAN relaxation of the glass in our DFT code, 6 runs (117 atoms): 76 to 155 s each on 16 vCPUs (AMD EPYC).", "levels of the glass in our DFT code, once with HSE06 and twice with dielectric-dependent PBE0, 6 runs (117 atoms): 183 to 351 s each on 16 vCPUs (AMD EPYC, Intel Xeon).", "melt and quench of the insulator on the channel with PET-MAD, 10 runs (260 atoms): 1,237 to 2,279 s each on 16 vCPUs (AMD EPYC).", "r²SCAN relaxation of the stack in our DFT code, 10 runs (260 atoms): 225 to 798 s each on 16 vCPUs (AMD EPYC, Intel Xeon)."]}